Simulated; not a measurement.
{"formula": "V2CrNi", "space_group": "P4/mmm", "property": "magnetic moments under pressure", "method": {"name": "r²SCAN, from cells of slightly less and more volume with the shape and atoms relaxed, at 0 K", "program": "dft", "known_error": "In our tests of r²SCAN on three strongly magnetic metals, the net moment's fall with pressure was within 12% of the measured one in two of them, but three times too small in YFe₂, and in 29 crystals whose d ln m/d ln V was 1 or more, another meta-GGA found no magnetic order in half, and typically differed by a factor of two in the rest."}, "notes": ["r²SCAN can give V, Cr or Mn moments that are too large, or that the real metal lacks, and may then make it far too soft. In one test, on ten metals in which a third or more of the atoms were of those elements and had at least 1 μB, three bulk moduli were 24 to 43% below the measured ones, and the rest within 18%.", "The remaining notes are on the crystal's structure and ground state.", "r²SCAN puts the magnetic metals Cr, Fe and Co too low in energy beside many of their compounds, so one that has been made can seem unstable, most of all where that element is among its competing phases.", "r²SCAN can give a metal moments that are too large, or that the real one lacks, and can choose the wrong order."], "structure": {"cell": {"a": 2.95, "c": 5.684}, "sites": [["V", "2g", 0, 0, 0.2464], ["Cr", "1c", 0.5, 0.5, 0], ["Ni", "1d", 0.5, 0.5, 0.5]], "relaxed_in": "r²SCAN", "starting_structure": "a calculated one from the Alexandria database"}, "values": {"log_moment_slope_with_log_volume": 3.77, "hydrostatic_bulk_modulus_GPa": 163}, "ground_state": {"method": "r²SCAN", "program": "dft", "energy_above_hull_meV_per_atom": 81, "magnetic_order": "ferrimagnetic"}, "notes_on_the_results": {"notes": ["With 2% less and more volume (steps of 0.02 in ln V), and the shape and atoms relaxed, in the same magnetic order, the pressure changes by +3.45 and −3.07 GPa, which is a bulk modulus of 163 GPa. Each 1% of volume changes a by 0.33% and c by 0.35%.", "The integral of the spin density's size, which is 1.14 μB per atom, changes by −7.54% when squeezed and by +7.56% when stretched, so d ln m/d ln V is 3.77. The net moment changes by −0.040 and +0.039 μB per formula unit."]}, "run_times": {"this_property": ["r²SCAN relaxation in a fixed cell, 5 runs (4 atoms, 4,096 k-points, spin-polarised): from 9 s (1 step) to 21 s (3 steps) on 16 vCPUs, summing to 66 s."]}}